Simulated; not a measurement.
{"formula": "Sr2Pd4As3P", "space_group": "P-4m2", "property": "plasma frequency and Fermi velocity", "method": {"name": "r²SCAN", "program": "The DFT code and BoltzTraP2 26.3.1", "known_error": "In our tests on 28 metals, its plasma frequencies missed the measured ones by 13% in the median and were mostly too high, most of all in the magnets Fe and FeSn, at 1.7 and 2.6 times the measured."}, "notes": ["BoltzTraP2 interpolated the bands from 660 irreducible k-points. The sums over the Fermi surface are at 300 K, without spin–orbit coupling. The plasma frequency is Drude's, unscreened. All electrons are taken to have one mean free path λ, which isn't calculated. Correlations that make electrons heavier are left out."], "structure": {"cell": {"a": 4.429, "c": 9.977}, "sites": [["Sr", "2g", 0, 0.5, 0.255], ["Pd", "1a", 0, 0, 0], ["Pd", "1b", 0.5, 0.5, 0], ["Pd", "2g", 0, 0.5, 0.613], ["As", "1c", 0.5, 0.5, 0.5], ["As", "2g", 0, 0.5, 0.8671], ["P", "1d", 0, 0, 0.5]], "relaxed_in": "r²SCAN", "starting_structure": "a calculated one from the Alexandria database"}, "values": {"plasma_frequency_eV": 3.9, "rms_fermi_velocity_1e5_m_per_s": 4.79, "resistivity_times_mean_free_path_1e-16_ohm_m2": 18.0, "lowest_plasma_frequency_eV": 2.2, "highest_plasma_frequency_eV": 4.52, "resistivity_times_mean_free_path_along_best_axis_1e-16_ohm_m2": 13.7, "resistivity_times_mean_free_path_along_worst_axis_1e-16_ohm_m2": 49.3}, "ground_state": {"method": "r²SCAN", "program": "dft", "energy_above_hull_meV_per_atom": 30, "magnetic_order": "none"}, "notes_on_the_results": {"notes": ["The plasma frequency is 4.52 eV in the ab plane and 2.20 along c, with a root mean square of 3.90. On their own k-mesh, these sums have 0.50 states per eV and atom at the Fermi level.", "The resistivity times λ is 13.7 × 10⁻¹⁶ Ω m² in the ab plane and 49.3 along c, with a harmonic mean of 18.0."]}, "run_times": {"this_property": ["r²SCAN single point with band energies (10 atoms, 256 k-points, bands at 50 k-points): 30 s on 4 vCPUs (AMD EPYC).", "r²SCAN single point with band energies, 6 runs (10 atoms, 256 k-points): from 13 s (bands at 115 k-points) to 39 s (bands at 320 k-points) on 16 vCPUs (AMD EPYC), summing to 3.0 min.", "BoltzTraP2, band interpolation and Boltzmann transport, 4 runs (10 atoms, 5 bands): from 7 s (50 irreducible k-points) to 8 s (660 irreducible k-points) on 4 vCPUs, summing to 31 s.", "Together these used 52 vCPU-minutes."]}}